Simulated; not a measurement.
{"formula": "Hf2InP", "space_group": "R-3m", "property": "orbital make-up of the electronic states", "method": {"name": "r²SCAN, with Löwdin's projections of the states", "program": "our DFT code", "known_error": "In our tests on 61 crystals, our DFT code and VASP agreed within 0.05 eV on a centre and 1 point on a share nine times in ten, but another choice of orbitals often changes a share by 10 to 60% of itself, and typically moves a centre by 0.1 eV, or by 0.3 for an early metal's d and 0.7 for a metal's p."}, "notes": ["Our DFT code projects the states on free atoms' orbitals, made orthogonal by Löwdin's method, and our own script averages over energy, so counts and shares are approximate.", "A shell's centre is the mean energy of the middle 80% of its filled states, over all its element's atoms, and its marks are the means around their 10% and 90% points. Its count includes its share of the bonds, so a formally empty shell has one too.", "Energies are from the Fermi level, and states are counted down to −17 eV. A shell may have gaps between its marks, so its centre is a mean and needn't be a level. Weight in a distant band can pull a mark far out, and the centre too.", "Densities of states are of both spins, and are converged to about 5%, except beside narrow peaks and in dips. Those at the Fermi level are averaged over about 0.1 eV, so beside a steep edge they take in its tail.", "The rest of the states lies in shells that aren't named, such as most elements' outer s, or in no orbital, as between the atoms. Most metals' empty p shells aren't projected on, so their neighbours' counts and shares take in part of that weight.", "These states are calculated without spin–orbit coupling, which would split Hf 5d and In 5p."], "structure": {"cell": {"a": 3.542, "c": 22.724}, "sites": [["Hf", "6c", 0, 0, 0.2311], ["In", "3a", 0, 0, 0], ["P", "3b", 0, 0, 0.5]], "relaxed_in": "r²SCAN", "starting_structure": "a calculated one from the Alexandria database"}, "values": {"filled_shells": {"Hf 5d": {"electrons_per_atom": 3.2, "centre_eV": -3.0, "lower_mark_eV": -7.8, "upper_mark_eV": -0.6}, "In 5s": {"electrons_per_atom": 1.2, "centre_eV": -5.88, "lower_mark_eV": -8.0, "upper_mark_eV": -3.5}, "In 5p": {"electrons_per_atom": 2.2, "centre_eV": -2.74, "lower_mark_eV": -6.7, "upper_mark_eV": -1.0}, "P 3p": {"electrons_per_atom": 3.6, "centre_eV": -4.75, "lower_mark_eV": -6.5, "upper_mark_eV": -3.1}}, "states_at_the_fermi_level_per_eV_per_atom": 0.31, "mean_states_per_eV_per_atom_in_ranges_from_the_fermi_level": {"−1.5 to 0 eV": 0.42, "−0.3 to 0 eV": 0.27, "0 to 0.3 eV": 0.31, "0 to 1.5 eV": 0.71}, "shares_at_the_fermi_level_percent": {"Hf 5d": 80, "In 5p": 12, "P 3p": 3, "In 5s": 1, "the rest": 5}, "states_at_the_fermi_level_per_eV_per_atom_of_its_element": {"Hf 5d": 0.49, "In 5s": 0.007, "In 5p": 0.15, "P 3p": 0.037}}, "ground_state": {"method": "r²SCAN", "program": "our DFT code", "energy_above_hull_meV_per_atom": 74, "magnetic_order": "none"}, "notes_on_the_results": {"notes": ["Within 1.5 eV of the Fermi level the density of states, per eV and atom and averaged over about 0.1 eV, is highest (1.03) at +1.15 eV. Within 1.5 eV of the Fermi level it is lowest (0.26) at −0.20 eV."]}, "run_times": {"this_property": ["Our DFT code, r²SCAN single point with density of states (4 atoms, 12×12×12 k-mesh, 22×22×22 k-mesh for the density of states): 14 s on 16 vCPUs (AMD EPYC)."]}}